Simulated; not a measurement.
{"formula": "Bi2WO6", "space_group": "Cmc2_1", "property": "effective masses", "method": {"name": "r²SCAN without spin–orbit coupling or phonons, as the bare bands' conductivity masses, averaged over each edge's carriers at 300 K", "program": "The DFT code and BoltzTraP2 26.3.1", "known_error": "In our tests against HSE06 with spin–orbit coupling, r²SCAN's mean masses were 8% off for the electrons of 12 semiconductors and 13% off for the holes of nine, which were mostly too light."}, "notes": ["A carrier's mass is the harmonic mean over directions.", "The distance to the next band is the least at one k-point, among the states within 0.1 eV of the edge.", "Spin–orbit coupling on its heavy atoms can change the masses markedly.", "Values are capped at 50 mₑ. A heavier mass is only rough, and the interpolation's noise can make it far too light.", "Coordinates of k are in the reciprocal axes of the conventional cell.", "The remaining notes are on the crystal's structure and ground state.", "With spin–orbit coupling a gap in r²SCAN is usually too narrow, so it needn't be nearer the real one than the gap without."], "caution": "The crystal's structure or ground state is in some doubt; see the notes after the results.", "values": {"electron_mass_mₑ": 1.5, "electron_masses_by_direction_mₑ": {"along c": 0.65, "along b": 2.1, "along a": "over 50"}, "electron_density_of_states_mass_mₑ": 4.1, "effective_density_of_conduction_states_at_300_K_per_cm3": 2.1e+20, "conduction_bottom_at": "near k = (0.11, 0.11, 0)", "distance_to_the_next_conduction_band_eV": 0.81, "hole_mass_mₑ": 2.9, "hole_masses_by_direction_mₑ": {"along b": 1.8, "along c": 2.3, "along a": 20}, "hole_density_of_states_mass_mₑ": 6.7, "effective_density_of_valence_states_at_300_K_per_cm3": 4.4e+20, "valence_top_at": "near k = (0.5, 0.5, 0.43)", "distance_to_the_next_valence_band_eV": 0.0}, "structure": {"cell": {"a": 16.478, "b": 5.446, "c": 5.477}, "sites": [["Bi", "8b", 0.1728, 0.2444, 0], ["W", "4a", 0, 0.2563, 0.4631], ["O", "4a", 0, 0.0557, 0.7209], ["O", "4a", 0, 0.454, 0.1211], ["O", "8b", 0.111, 0.2389, 0.3927], ["O", "8b", 0.2499, 0.4963, 0.2085]], "relaxed_in": "r²SCAN", "starting_structure": "a calculated one from the Open Quantum Materials Database"}, "ground_state": {"method": "r²SCAN", "program": "dft", "energy_above_hull_meV_per_atom": 6, "magnetic_order": "none"}, "notes_on_the_results": {"notes": ["Electrons, whose edge lies at a point near k = (0.11, 0.11, 0): 0.65 mₑ along c, 2.08 along b and 290 along a, with a harmonic mean of 1.48. Their density-of-states mass, with all bands and valleys, is 4.11 mₑ. At the edge's own wavevector, the next band lies 1.04 eV higher. Among the states within 0.1 eV of the edge, that vertical distance falls to about 0.81 eV.", "The valence band comes within 0.02 eV of its top at a point near k = (0.5, 0.5, 0.42) too.", "The remaining notes are on the crystal's structure and ground state.", "The crystal's relaxation began in space group P2_1 with 18 atoms in the primitive cell, and ended within 0.03 Å of the higher symmetry of space group Cmc2_1.", "The crystal lies 6 meV per atom above another structure of this formula, a measured one (COD 2108252) in space group Pca2_1.", "Without spin–orbit coupling, a wide gap in r²SCAN of an oxide of Bi is typically within about 10% of the measured edge of absorption."]}, "run_times": {"this_property": ["r²SCAN single point with band energies, 6 runs (18 atoms, 36 k-points): from 13 s (bands at 68 k-points) to 50 s (bands at 285 k-points) on 16 vCPUs (AMD EPYC), summing to 3.2 min.", "r²SCAN single point with band energies (18 atoms, 36 k-points, bands at 2 k-points): 18 s on 4 vCPUs (AMD EPYC).", "BoltzTraP2, band interpolation and Boltzmann transport (18 atoms, 5 bands, 638 irreducible k-points): 41 s on 4 vCPUs (AMD EPYC).", "Together these used 55 vCPU-minutes."]}}